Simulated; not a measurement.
{"formula": "C4N4S4Cl2", "space_group": "Pbca", "property": "Bader charges", "method": {"name": "r²SCAN+rVV10, with Bader's analysis of the density", "program": "our DFT code", "known_error": "In our tests on over 100 crystals, our DFT code's and VASP's mean charges of an element differed by 0.01 e in the median, and by about 0.3 e at most, in perchlorates, where our DFT code's match a calculation with all the electrons."}, "notes": ["Sites are numbered by element in the order of the structure's list, and are given only where an element's atoms differ by 0.05 e or more.", "A Bader charge is not an oxidation state: in a salt it's usually smaller, and in an alloy it also counts how the atoms share the space.", "Our own script averages the atoms' charges, and gives any maximum of the density on a bond between two like atoms of a non-metal or metalloid to those atoms."], "caution": "The crystal's structure or ground state is in some doubt; see the notes after the results.", "structure": {"cell": {"a": 5.105, "b": 13.206, "c": 14.002}, "sites": [["C", "8c", 0.0642, 0.0294, 0.1399], ["C", "8c", 0.2201, 0.55, 0.0762], ["N", "8c", 0.0552, 0.601, 0.3155], ["N", "8c", 0.0969, 0.0193, 0.5278], ["S", "8c", 0.053, 0.2153, 0.1652], ["S", "8c", 0.146, 0.6794, 0.0695], ["Cl", "8c", 0.0391, 0.093, 0.8447]], "relaxed_in": "r²SCAN+rVV10", "starting_structure": "a measured one from the Crystallography Open Database"}, "values": {"mean_charges_e": {"C": 0.72, "N": -1.06, "S": 0.43, "Cl": -0.17}, "charges_of_unlike_sites_e": {"C1": 0.86, "C2": 0.58, "N1": -1.34, "N2": -0.78, "S1": 0.7, "S2": 0.15}, "mean_basin_volumes_Å3": {"C": 7.6, "N": 14.7, "S": 22.9, "Cl": 27.6}}, "ground_state": {"method": "r²SCAN+rVV10", "program": "our DFT code", "energy_above_hull_meV_per_atom": 308, "magnetic_order": "none"}, "notes_on_the_results": {"notes": ["The remaining notes are on the crystal's structure and ground state.", "In our tests on crystals of molecules, so narrow a gap in r²SCAN+rVV10 was typically 25 to 40% narrower than HSE06's, which may itself be too narrow."]}, "run_times": {"this_property": ["Our DFT code, r²SCAN+rVV10 single point with Bader charges (56 atoms, 40 k-points): 52 s on 16 vCPUs (Intel Xeon)."]}}